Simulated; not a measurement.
{"formula": "AgInGeTe4", "space_group": "I-4", "property": "self-trapping of a carrier as a small polaron", "of": {"carrier": "electron"}, "method": {"name": "r²SCAN+rVV10 supercell at one k-point, searched from several distortions in PBEsol, with the carrier's self-interaction avoided by taking its energy from an orbital of the distorted, neutral cell and its forces from a run with a twentieth of it", "program": "VASP 6.6.1, with our DFT code for the permittivities", "known_error": "In 34 cases in oxides and halides, of which only three were free holes, it agreed with measurement on whether a carrier traps itself."}, "notes": ["A starting distortion around a single atom was calculated for Ge, and for no other element.", "The values leave out spin–orbit coupling.", "The remaining notes are on the crystal's structure and ground state.", "r²SCAN+rVV10 puts Cu's and Ag's filled d levels too high, so such a compound's gap is typically 0.6 to 1.1 eV too narrow, and can close.", "With spin–orbit coupling a gap in r²SCAN+rVV10 is usually too narrow, so it needn't be nearer the real one than the gap without."], "values": {"trapping_energy_eV": 0.0}, "structure": {"cell": {"a": 6.145, "c": 11.901}, "sites": [["Ag", "2a", 0, 0, 0], ["In", "2c", 0, 0.5, 0.25], ["Ge", "2b", 0, 0, 0.5], ["Te", "8g", 0.2054, 0.2677, 0.6329]], "relaxed_in": "r²SCAN+rVV10", "starting_structure": "a guess, made by putting other elements into another crystal's structure, and relaxing or resizing it with learned potentials"}, "ground_state": {"method": "r²SCAN+rVV10", "program": "our DFT code", "energy_above_hull_meV_per_atom": 0, "magnetic_order": "none"}, "notes_on_the_results": {"notes": ["The supercell has 56 atoms, and its images lie 12.3 Å apart. In that cell, at one mean-value k-point, away from Γ, VASP relaxed one starting distortion with PBEsol, in which it never bound the electron, and then that one with r²SCAN+rVV10. In r²SCAN+rVV10, at that k-point, the undistorted cell's lowest empty orbital is 61% on Te, 27% on Ge and 8% on Ag, counting only what lies within spheres about the atoms, which would miss much of it if it is s-like.", "No self-trapped electron was found. From the likeliest starting structure it spread too far to count as localised in both functionals, even when the forces that it exerts on the atoms were artificially increased. So the trapping energy is given as 0. A large polaron, wider than the cell, isn't ruled out."]}, "run_times": {"this_property": ["Our DFT code, r²SCAN single point, 2 runs (7 atoms): 10 s (4×4×4 k-mesh) and 28 s (200 k-points) on 4 vCPUs (AMD EPYC).", "Our DFT code, r²SCAN single point with band energies, 2 runs (7 atoms, 5×5×5 k-mesh): 14 s (bands at 6 k-points) and 27 s (bands at 87 k-points) on 4 vCPUs (AMD EPYC).", "Our DFT code, r²SCAN DFPT Γ-point phonons, permittivity and Born charges with their ground state (7 atoms, 5×5×5 k-mesh, 7×7×7 k-mesh for the density and further k-points of its own for the field's response): 2.8 min on 16 vCPUs (AMD EPYC)."]}}